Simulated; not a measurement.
{"property": "capture of carriers at a defect's level", "host": "wurtzite ZnO", "formula": "ZnO", "space_group": "P6_3mc", "defect": "Na on a site of Zn next to S on a site of O", "symbol": "Na_Zn–S_O", "level": "(+3/+2)", "method": "Every value is calculated by DFT, and not measured, in our plane-wave PAW DFT code. Each is under its method's name: the screened hybrid HSE06; DD-r²SCAN, which is r²SCAN with a share of 1/ε∞ = 0.229 of unscreened exact exchange; the middle-range hybrid HISS; or plain r²SCAN, whose gap is too narrow. The cell has 140 sites, on r²SCAN's lattice, with one mean-value k-point and smooth cutoffs centred on 510 eV (HSE06 and HISS) and 540 eV (DD-r²SCAN and r²SCAN). Each charge's start came from a search of many sites, shapes and spins in r²SCAN and HSE06, on an earlier build. HSE06 relaxed those starts. To find two states that a downhill path joins, one charge's structure is then given the other charge and relaxed. Each method relaxed both states at those spins, and followed each along the line through the minima, with closed shells kept unpolarised. Lower electronic states were searched for at both minima's structures, and not at the other points. The points take a looser SCF tolerance than the default, which moved a test's energy by under 0.2 meV. Where the carrier leaves its orbital on the defect, the difference of the two curves is extended as a straight line. Levels have Kumagai and Oba's correction (Phys. Rev. B 89, 195205), and count from that method's own band edges. The ions beyond the cell are added, as a second vibration that a point charge displaces, to the relaxation energies, Huang–Rhys factors, light, barriers and cross-sections. Cross-sections follow Alkauskas, Yan and Van de Walle (Phys. Rev. B 90, 075202), on each method's anharmonic curves. All take HSE06's electron–phonon coupling with the bands within 26 meV of the edge, uncorrected for the cell's charge, and a point charge's Sommerfeld factor at HSE06's harmonic mean mass. That analysis is by our own code. There is no spin–orbit coupling, dispersion term, vibrational entropy or narrowing of the gap by vibrations.", "lab_check": {"result": "This kind missed most of the marks that were set before it was compared with measurements. Only its levels passed. The figures are HSE06's, mostly for Si, Ge and GaN, and no gate oxide or silicon nitride was checked.", "levels": "Passed in HSE06 and DD-r²SCAN, and missed in the other two. 55 of 57 were found, and missed by 0.13 eV on average (10% of the gap), and by up to 0.67. DD-r²SCAN's missed by 0.13, HISS's by 0.18 and r²SCAN's by 0.28. Differences within a host missed by 0.14 eV, which is 90% of their mean size, though those over 0.2 eV had the right sign in 93% of pairs. The only three in oxides (Ga₂O₃ and ZnO) were all about 0.4 eV too shallow (34 to 71% of their depth). HSE06's gaps of GaN and AlN are 8% too narrow, and the other hybrids' 5 to 16% too wide. Oxides' gaps may be further off.", "relaxation_energies": "Missed. 20 were too large by 0.17 eV on average (53% of the measured mean), as an offset and not a factor, and the other hybrids' were larger still. In GaN about 0.07 eV of that comes from how the measured ones are defined. Changes within a host were good to 28%, and those over 0.1 eV had the right sign in 96% of pairs. Ten phonon energies were 37% too low, largely as they leave out the ions beyond the cell.", "light": "Missed. All 16 energies were too low, by 0.45 eV on average (17%; DD-r²SCAN's missed by 12% and HISS's by 11%) and by up to 1.3 in ZnO, though changes over 0.2 eV within a host all had the right sign. Ten widths in GaN were within 11% on average, but their order was unreliable.", "cross_sections": "Missed badly. 30 of 44 got a value. The 16 that release under three times their relaxation energy were off by a median factor of 10, and by up to 10⁵. The other 14 were off by a median factor of about 6,000, and by up to 10¹⁰ or more, nearly all too low, as were all 7 at attractive centres.", "barriers": "Missed. The cross-sections' own had a value for only 11, which missed by 0.02 eV on average, or as much as their size. Of the 16 classical barriers on the curves, 8 were under 0.1 eV, and the rest were 0.12 to 2.3 eV. So a high barrier or a small cross-section here doesn't show that the real capture is slow."}, "known_error": "A random sample, of 69 levels of 25 defects, was repeated in HSE06 in a cell about twice as large, at one k-point. In gaps over 2 eV the levels moved by 0.3% of the gap on average, the relaxation energies by 1.5% of their mean and the barriers by 5% of theirs. In narrower gaps those were 1.3%, 7% and 27%, the last mostly in a few cases. Cross-sections typically moved under twofold, but at worst by over 10⁵ (in Ge). By the later, fuller set of those repeats, about one in nine distances between the minima, and one in seven Huang–Rhys factors, moved by 10% or more. Searching 26 crossings in all coordinates changed their barriers by about 20% of their mean, and lowered 5 by over 0.1 eV. In a small cell, VASP's HSE06 repeated 172 sums of the two relaxation energies to 0.3% of their mean in the wider gaps, and to 0.5% in the narrower. In one more it ended in another electronic state, and was 55% higher. A barrier that rests on an extended curve is rough. Searching 61 defects again, with three times the random moves, found a lower state at 7 of their 183 stable charges (4%).", "definitions": "Q is the mass-weighted distance along the straight line from the higher charge's minimum (x = 0) to the lower's (x = 1). A charge's relaxation energy is its energy at the other's structure above its own minimum. Its phonon energy is from the cell's curvature along Q about that minimum, and its Huang–Rhys factor counts the phonons in its relaxation. A barrier on the curves is the least classical energy at which the two states meet, with the carrier at its band's edge. Tunnelling or a crossing off the line can make a real activation energy far lower, and a repulsive centre's field adds to it. Marcus's is (released − λ)²/4λ, for the mean relaxation energy λ, where the two are within twofold. A capture is inverted if it releases more than the final charge's relaxation energy. Light's energies are vertical ones, between the level and that band's edge. They're given where they lie in the gap and both charges keep the carrier on the defect, and don't show that it glows. A width is at half height, for a Gaussian. It takes one vibration along the line for all those in the cell, and so is narrower than they would give wherever soft and stiff ones both take part. A cross-section is for direct capture by many phonons alone, into one final structure, and is the coefficient over √(3kT/m), with the density-of-states mass. It leaves out capture through excited or hydrogen-like states, other vibrations, Auger capture and light, so a real one can be far larger. The carrier is taken to be in its band, though many oxides trap holes by themselves. A host's atom between the sites, with an empty site beside it, has sometimes just swung aside by about 1 Å, with its bonds whole. A small v is a vacancy.", "notes_with_values_in_HSE06_unless_they_name_another_method": ["Some of these results are doubtful; see the notes after them."], "band_gap_eV": {"HSE06": 2.54, "DD-r²SCAN": 3.35, "HISS": 3.46, "r²SCAN": 1.26}, "level_above_valence_band_eV": {"HSE06": 1.23, "DD-r²SCAN": 1.55, "HISS": 1.76, "r²SCAN": -0.03}, "distance_between_the_minima_u½Å": {"HSE06": 7.91, "DD-r²SCAN": 8.19, "HISS": 8.22, "r²SCAN": 7.71}, "longest_move_of_an_atom_Å": {"HSE06": 0.83, "DD-r²SCAN": 0.86, "HISS": 0.89, "r²SCAN": 0.84}, "part_of_each_relaxation_energy_from_ions_beyond_the_cell_eV": 0.21, "states": [{"charge": 3, "net_spin_μB": 0, "structure_in_HSE06": "One Na lies between the sites, with 6 O at 2.18 to 2.45 Å, 2 Zn at 2.44 to 2.59 Å and 1 S at 2.57 Å. One S lies 0.99 Å from a 4-fold site of Zn, with 2 O at 1.60 to 1.62 Å, 1 Zn at 2.42 Å and 1 Na at 2.57 Å. A 4-fold site of O is empty, 3.65 Å from the Na and 1.27 Å from the S. Those two atoms are 2.57 Å apart. Of the host's other atoms, these have drawn apart: Zn–O from 1.97 to 2.98 Å and Zn–O from 1.97 to 3.26 Å.", "relaxation_is_a_rough_one_from_an_extended_curve_in": "HSE06, DD-r²SCAN and r²SCAN", "relaxation_energy_eV": {"HSE06": 2.55, "DD-r²SCAN": 2.69, "HISS": 3.15, "r²SCAN": 3.65}, "phonon_energy_meV": {"HSE06": 72, "DD-r²SCAN": 74, "HISS": 78, "r²SCAN": 66}, "Huang_Rhys_factor": {"HSE06": 35.0, "DD-r²SCAN": 37.0, "HISS": 41.0, "r²SCAN": 55.0}}, {"charge": 2, "net_spin_μB": 1, "structure_in_HSE06": "One Na lies between the sites, with 6 O at 2.15 to 2.68 Å, 3 Zn at 2.54 to 2.77 Å and 1 S at 2.79 Å. One S lies 0.81 Å from a 4-fold site of O, with 1 O at 1.58 Å, 2 Zn at 2.39 to 2.43 Å and 1 Na at 2.79 Å. A 4-fold site of Zn is empty, 1.39 Å from the Na and 1.45 Å from the S. Those two atoms are 2.79 Å apart. Of the host's other atoms, these have drawn apart: Zn–O from 1.97 to 3.52 Å.", "relaxation_is_a_rough_one_from_an_extended_curve_in": "HSE06, DD-r²SCAN, HISS and r²SCAN", "relaxation_energy_eV": {"HSE06": 2.64, "DD-r²SCAN": 2.9, "HISS": 3.05, "r²SCAN": 2.51}, "phonon_energy_meV": {"HSE06": 31, "DD-r²SCAN": 32, "HISS": 33, "r²SCAN": 31}, "Huang_Rhys_factor": {"HSE06": 82.0, "DD-r²SCAN": 88.0, "HISS": 90.0, "r²SCAN": 78.0}}], "electron_capture": {"reaction": "Na_Zn–S_O(+3) + e⁻ → Na_Zn–S_O(+2)", "centre": "attractive", "energy_released_eV": {"HSE06": 1.31, "DD-r²SCAN": 1.8, "HISS": 1.7, "r²SCAN": 1.29}, "barrier_rests_on_an_extended_curve_in": "HSE06, DD-r²SCAN, HISS and r²SCAN", "barrier_on_the_curves_eV": {"HSE06": "0.2 to 0.4, by where the extension begins", "DD-r²SCAN": "0.1 to 0.3, by where the extension begins", "HISS": "0.2 to 0.4, by where the extension begins"}, "Marcus's_barrier_eV": {"HSE06": 0.16, "DD-r²SCAN": 0.09, "HISS": 0.16, "r²SCAN": 0.26}, "no_cross_section": "No usable electron–phonon coupling was obtained."}, "hole_capture": {"reaction": "Na_Zn–S_O(+2) + h⁺ → Na_Zn–S_O(+3)", "centre": "repulsive", "energy_released_eV": {"HSE06": 1.23, "DD-r²SCAN": 1.55, "HISS": 1.76, "r²SCAN": -0.03}, "Marcus's_barrier_eV": {"HSE06": 0.18, "DD-r²SCAN": 0.14, "HISS": 0.14, "r²SCAN": 0.78}, "no_cross_section": "No usable electron–phonon coupling was obtained."}, "agreement_between_methods": {"the_level_lies": {"in the gap's lower half": "HSE06 and DD-r²SCAN", "in the gap's upper half": "HISS", "outside the gap": "r²SCAN"}, "the_electron's_capture_is": {"not inverted": "HSE06, DD-r²SCAN, HISS and r²SCAN"}, "the_hole's_capture_is": {"not inverted": "HSE06, DD-r²SCAN, HISS and r²SCAN"}, "range_of_λ_among_the_hybrids_as_percent_of_its_mean": 18}, "atoms_in_HSE06": {"orbital_that_takes_the_carrier": "By Löwdin's projections at x = 0.43 and one k-point, which can make like atoms differ, it has 46% on S1 (mostly p), 27% on O2 (mostly p) and 9% on O1 (mostly p), and 1% on the half of the atoms that is furthest from the defect.", "bonds_and_near_distances_that_change_most_Å_from_+3_to_+2": ["O2–S1 1.618 → 3.141", "Zn6–O2 2.983 → 1.946", "Zn4–S1 3.261 → 2.430", "O2–Zn5 2.306 → 1.933", "O5–Na1 2.412 → 2.679", "Na1–S1 2.573 → 2.785"], "columns": "atom | place at x = 0, in Å from the defect's middle | move to x = 1, in Å | moments at x = 0 and 1, in μB | Bader charges likewise", "nearest_atoms": ["Na1 | -1.61 1.15 0.59 | 0.17 -0.24 -0.09 | 0.00 0.01 | 0.85 0.85", "S1 | 0.25 -0.53 0.01 | 0.29 -0.15 -0.66 | 0.00 0.53 | 1.18 0.51", "O1 | -1.21 -0.82 -0.57 | 0.20 -0.05 -0.22 | 0.00 0.20 | -1.31 -1.25", "O2 | -0.08 -0.12 1.54 | -0.20 0.44 0.67 | 0.00 0.04 | -1.30 -1.31", "O3 | -0.38 2.48 -0.62 | 0.04 -0.10 -0.03 | 0.00 0.02 | -1.32 -1.31", "Zn1 | 1.29 -2.72 0.16 | 0.05 -0.06 0.04 | 0.00 0.03 | 1.23 1.24", "Zn2 | 3.25 0.54 0.14 | 0.01 0.01 0.05 | 0.00 0.01 | 1.27 1.26", "O4 | -3.42 0.34 1.92 | -0.03 -0.01 0.03 | 0.00 0.00 | -1.31 -1.31", "O5 | -1.89 3.12 1.95 | 0.03 -0.01 0.03 | 0.00 0.00 | -1.30 -1.31", "Zn3 | -1.93 3.47 -0.07 | 0.05 -0.11 0.06 | 0.00 0.00 | 1.29 1.29", "O6 | -3.48 2.23 -0.55 | 0.02 -0.02 -0.01 | 0.00 0.00 | -1.30 -1.30", "Zn4 | 1.36 -0.58 -3.05 | -0.04 0.03 0.11 | 0.00 0.03 | 1.28 1.25", "Zn5 | -1.98 -0.81 2.64 | 0.13 0.14 0.10 | 0.00 0.00 | 1.31 1.30", "Zn6 | -0.24 2.60 2.76 | 0.01 -0.40 -0.05 | 0.00 0.00 | 1.27 1.30"]}, "curves_in_HSE06": {"columns": "x | Q in u½Å | the cell's energy in eV above its own minimum, of Na_Zn–S_O(+3) | of Na_Zn–S_O(+2). Brackets mark a point that the curve leaves out, as one charge's electrons are changing their state there or before it, and a dash one that wasn't obtained.", "points": ["-0.22 | -1.71 | 2.671 | (3.789)", "-0.17 | -1.36 | 1.450 | (2.569)", "-0.12 | -0.97 | 0.615 | (1.736)", "-0.10 | -0.78 | 0.368 | (1.489)", "0.00 | 0.00 | 0.000 | (1.120)", "0.14 | 1.13 | 0.366 | (1.461)", "0.29 | 2.26 | 1.001 | 1.253", "0.43 | 3.39 | 1.581 | 0.853", "0.57 | 4.52 | 1.995 | 0.553", "0.71 | 5.65 | 2.210 | 0.307", "0.86 | 6.78 | 2.263 | 0.101", "1.00 | 7.91 | (2.293) | 0.000", "1.18 | 9.34 | (2.647) | 0.296", "1.25 | 9.88 | (2.982) | 0.627", "1.35 | 10.67 | (3.798) | 1.446", "1.44 | 11.39 | (5.003) | 2.658"]}, "host_crystal": {"primitive_cell_Å": ["3.2354 0.0000 0.0000", "-1.6177 2.8020 0.0000", "0.0000 0.0000 5.2115"], "supercell_matrix": [[2, 4, -1], [1, -3, -1], [-4, -3, -1]], "nearest_image_Å": 12.4, "means_over_directions_in_r²SCAN": {"optical_permittivity": 4.36, "static_permittivity": 9.08, "mean_longitudinal_optical_phonon_meV": 70}, "masses_of_one_band_and_valley_in_HSE06": {"electron": {"density_of_states": 0.25, "harmonic_mean": 0.25}, "hole": {"density_of_states": 1.7, "harmonic_mean": 0.7}}}, "notes_on_the_results": {"notes_with_values_in_HSE06_unless_they_name_another_method": ["This Na_Zn–S_O(+3) lies 0.09 eV above the lowest that was found at that charge, and so is metastable. The level between the two charges' lowest states is at 1.32 eV from the valence band's edge.", "In Na_Zn–S_O(+3), Na has left its site.", "At the other charge's structure Na_Zn–S_O(+3) has a lower electronic state than the one whose values are given: by 0.45 eV in HISS (net spin 2 μB).", "In Na_Zn–S_O(+2), Na has left its site.", "Na_Zn–S_O(+2) is never the lowest charge (a negative U), by at least 0.52 eV: +3 and +1 are equal at 0.80 eV from the valence band's edge.", "In HSE06, DD-r²SCAN, HISS and r²SCAN an atom moves by over 0.6 Å, so one straight vibration describes the change only roughly.", "In r²SCAN the level lies outside the gap, so one of the two charges would give up its carrier to a band.", "In r²SCAN the carrier changes its orbital on the defect between the minima. The curves keep to one orbital, so barriers beyond that change are less sure."]}, "run_times": ["HSE06 relaxation and search for lower electronic states in our DFT code, 4 runs (140 atoms): 26 to 32 s each on one H100.", "HSE06 in our DFT code: both charges' relaxations, the points of both curves, and the searches for lower electronic states (140 atoms): 260 s on one H100.", "HSE06 relaxation of the perfect supercell, and band edges in the primitive cell, in our DFT code (140 atoms): 13 s on one H200.", "DD-r²SCAN in our DFT code: both charges' relaxations, the points of both curves, and the searches for lower electronic states (140 atoms): 387 s on one H100.", "DD-r²SCAN relaxation of the perfect supercell, and band edges in the primitive cell, in our DFT code (140 atoms): 17 s on one H200.", "HISS in our DFT code: both charges' relaxations, the points of both curves, and the searches for lower electronic states (140 atoms): 443 s on one H100.", "HISS relaxation of the perfect supercell, and band edges in the primitive cell, in our DFT code (140 atoms): 26 s on one H200.", "r²SCAN in our DFT code: both charges' relaxations, the points of both curves, and the searches for lower electronic states (140 atoms): 915 s on 32 vCPUs (Intel Xeon 6975P-C).", "r²SCAN relaxation of the perfect supercell, and band edges in the primitive cell, in our DFT code (140 atoms): 12 s on 32 vCPUs (AMD EPYC)."]}